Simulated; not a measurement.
{"film": "amorphous In₂O₃", "defect": "one H in an oxygen vacancy", "method": "Plane-wave PAW DFT in VASP 6.6.1, with the potentials In_d, Ga_d_GW, Zn, O and H, at 450 eV, in a periodic amorphous cell of about 72 metal atoms, made self-consistent at the one k-point (¼, ¼, ¼). Each run begins with a rough one in PBEsol, which in a charged cell gives a BRMIX warning, as it starts from neutral atoms. Every run is a single point at a structure that r²SCAN relaxed in our DFT code, in a cell that a learned potential had quenched. A defect's structure is a minimum from a search about one site. It needn't be the lowest there, nor its charge the stable one. The cell has one defect for about 100 O, and a uniform background cancels any charge. Its O are matched to the perfect film's by the least movement, which also names any vacant site, and a distance from the defect is from the nearest of that site and its H. r²SCAN and LAK are meta-GGAs, and HSE06 is a screened hybrid. A shift is a core electron's binding energy, as XPS sees it, less its element's mean in the perfect cell. An initial-state shift has no hole, and is that of the depth of r²SCAN's 1s level, for the metals too. A shift with the hole comes from the cost in total energy of taking an electron from one atom's O 1s, In 3d, Ga 2p or Zn 2p shell and out of the cell, while the valence electrons relax, without spin, and the atoms and the other core electrons are held. That cost less the 1s level's depth is set against its mean over eight O, or two atoms of that metal, drawn at random from the perfect cell, and the difference is added to the initial-state shift. A defect's cell is aligned with the perfect one on the levels of the half of the atoms that lie furthest from the defect. The atoms described are any hydroxyl's O, the nearest metal to any H on metal and, where electrons are trapped, the nearby metal or pair of metals whose spheres gain most s electrons in r²SCAN. Beside an H, those must also match the metals that hold the electrons in our DFT code. If that leaves no O or no metal, the most changed one is added, which is that within 4 Å whose 1s level the defect moves most, up or down. In, Ga and Zn count as bonded to O within 2.65, 2.35 and 2.5 Å, and to H within 2.45, 2.2 and 2.25, and H to O within 1.3.", "film's_making": "The film is modelled by 7 cubic, periodic and stoichiometric cells of 180 atoms, with no surface and no hydrogen of their own. A learned potential cooled each from a melt, at 30 K/ps from 1,900 to 700 K, at no pressure. Most compositions were cooled more slowly, but those like this one then tend to crystallise. 5 more of this film's cells were dropped for beginning to crystallise. r²SCAN relaxed the cells to zero pressure, though a cube keeps a shear stress of about 1 GPa, and aged them: it put a vacancy (neutral, and +2) or a proton at each O, or a hydride beside each metal atom, relaxed, undid that and relaxed again, and kept any form that was over 0.04 eV lower with no O–O or metal–metal bond. A wider search can still find lower ones. A sputtered or ALD film isn't made so, and its structure may differ.", "known_errors": "An initial-state shift can have the wrong sign beside a defect: in our first 450 or so defects, r²SCAN's hole added 0.4 to 1.0 eV at a hydroxyl, and took 0.3 to 1.0 eV from a metal with trapped electrons, 0.2 ± 0.1 from a hydride's metal and 0.1 ± 0.2 from an O beside a vacancy. Beside a charged defect that was alone, with no free carriers, the shifts would be roughly 0.2 eV higher for each positive charge and lower for each negative one, which can be 100% of them, and that isn't added. The few drawn atoms leave the zero of the shifts with a hole unsure by about 0.04 eV, or 8% of a shift of 0.5 eV. In five defects' cells, a cutoff of 600 eV or four k-points moved r²SCAN's shifts by at most 0.01 eV, or 2% of their mean size. Between gases, such shifts were within about 5% of those of PySCF with all electrons, though each metal had only two or three gases. No larger cell was tried, and no second code has repeated a film.", "lab_check": "Against hydroxyls' measured O 1s shifts in eight crystalline hydroxides and oxyhydroxides, r²SCAN's were 14% (0.16 eV) off on average, mostly too small, which passes our bar of 25%. LAK's and HSE06's were 12% off. In amorphous InGaZnO₄, ZnGa₂O₄ and ZnAl₂O₄, seven separations of O 1s from a metal's line, less the same in that metal's own oxide, were 92% (0.23 eV) off in r²SCAN, which misses that bar, though the sources themselves scatter by 0.1 to 0.3 eV. The shifts of metal–metal bonds in GaSe and InSe had the right sign and were 33% too small, but are too few for a test. No shift at a vacancy or a hydride was checked.", "series": "XPS shifts: single H atoms in oxygen vacancies in amorphous In₂O₃", "cell": {"name": "cell 2, site 110", "atoms_with_no_defect": "In72 O108", "side_Å": 13.55, "film's_density_g/cm³": 6.77}, "charge": "+1", "hydrogen_is": "H on metal", "metals_about_the_vacant_site_in_the_perfect_film": "In3", "atoms_within_4_Å_of_the_defect_or_described_below,_by_their_numbers_in_this_cell,_xyz_in_Å": "the vacant site: -0.21 0.06 0.03; H 179: 0.00 0.00 0.00; In 15: -0.50 0.17 -1.82; In 51: 0.94 0.69 1.51; O 156: 0.10 2.25 -1.66; In 54: -1.63 -2.45 0.33; O 105: -1.49 -1.84 -1.76; O 122: 1.40 -1.36 2.17; O 132: -3.06 -0.55 0.42; O 163: 2.40 1.84 0.15; O 164: 0.34 -3.01 -0.05; O 100: -2.41 0.95 -2.06; O 177: -0.48 0.47 3.23; O 98: 0.46 2.84 1.62; O 77: -1.57 -2.01 2.31; O 79: -2.71 2.03 1.67; In 34: -2.56 0.15 2.75; O 96: 0.70 0.21 -3.58; In 48: -3.62 1.57 -0.24; O 87: 3.19 -0.85 -1.99; In 60: -3.45 -0.99 -2.01; In 7: -1.45 3.65 1.27", "atoms": [{"line": "O 1s of atom 105", "is": "the most changed O within 4 Å", "neighbours_(and_how_many_O_each_metal_has)": "In at 2.15 Å (6 O), In at 2.18 Å (5 O), In at 2.24 Å (4 O), In at 2.42 Å (5 O)", "from_the_defect_Å": 2.91, "in_the_perfect_film": "In at 2.13 Å (6 O), In at 2.17 Å (5 O), In at 2.30 Å (5 O), In at 2.37 Å (6 O)", "moved_from_there_Å": 0.04, "initial-state_shift_in_r²SCAN_eV": 0.57, "of_which_the_change_from_the_perfect_film_eV": 0.23, "shift_with_the_hole_eV": {"r²SCAN": 0.31, "LAK": 0.32, "HSE06": 0.33}}, {"line": "In 3d of atom 15", "is": "the nearest metal to an H on metal", "neighbours": "O at 2.08, 2.13, 2.17 and 2.24 Å; H at 1.89 Å; nearest metal In at 3.17 Å", "from_the_defect_Å": 1.88, "in_the_perfect_film": "O at 2.05, 2.07, 2.10, 2.15 and 2.30 Å; nearest metal In at 3.14 Å", "moved_from_there_Å": 0.17, "initial-state_shift_in_r²SCAN_eV": 0.78, "of_which_the_change_from_the_perfect_film_eV": 0.6, "shift_with_the_hole_eV": {"r²SCAN": 0.53, "LAK": 0.54, "HSE06": 0.58}}], "other_atoms_within_4_Å": {"columns": "the atom (and its neighbours), its distance from the defect in Å, its initial-state shift in r²SCAN, and the change in that from the perfect film, in eV", "rows": ["In 51 (5 O and 1 H, was 6 O) 1.91 0.58 0.57", "O 156 (In4) 2.78 0.13 0.06", "In 54 (5 O) 2.90 0.33 0.51", "O 122 (In4) 2.92 0.04 0.08", "O 132 (In5) 2.94 0.33 0.06", "O 163 (In4) 3.02 0.01 0.04", "O 164 (In3) 3.03 -0.41 0.15", "O 100 (In4) 3.16 0.06 0.10", "O 177 (In4) 3.24 -0.07 0.11", "O 98 (In4) 3.27 0.39 0.08", "O 77 (In4) 3.37 0.02 -0.07", "O 79 (In4) 3.58 -0.07 -0.01", "In 34 (7 O) 3.60 -0.01 -0.01", "O 96 (In4) 3.65 0.82 0.00", "In 48 (6 O) 3.74 0.10 0.05", "O 87 (In3) 3.85 0.12 -0.01", "In 60 (6 O) 3.97 -0.35 0.10", "In 7 (5 O) 3.99 0.51 -0.05"]}, "initial-state_shifts_in_r²SCAN_of_the_cell's_107_O": {"mean_change_from_the_perfect_film_of_the_13_within_4_Å_eV": 0.06, "greatest_eV": {"here": 0.93, "at_the_same_sites_in_the_perfect_film": 0.89}, "number_over_+0.8_eV": {"here": 3, "at_the_same_sites_in_the_perfect_film": 2}}, "rough_addition_to_the_shifts_beside_the_defect_if_it_were_alone,_with_no_background_or_free_carriers,_as_a_point_charge_in_the_film's_calculated_static_permittivity_eV": 0.15, "mean_seconds_for_one_hole_on_16_vCPUs,_with_the_last_two_starting_from_r²SCAN's_orbitals": {"the start in PBEsol": 352, "r²SCAN": 494, "LAK": 728, "HSE06": 2813}, "run_times": ["r²SCAN ground state, with core levels and field gradients, in VASP, 2 runs (180 atoms): 560 to 587 s each on 16 vCPUs (AMD EPYC, Intel Xeon).", "single points with a core hole in r²SCAN, then LAK, then HSE06, in VASP, 2 runs (180 atoms): 4,388 to 4,391 s each on 16 vCPUs (AMD EPYC).", "LAK ground state, with core levels and field gradients, in VASP (180 atoms): 1,113 s on 16 vCPUs (AMD EPYC).", "HSE06 ground state, with core levels and field gradients, in VASP (180 atoms): 3,572 s on 16 vCPUs (AMD EPYC)."]}